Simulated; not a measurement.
{"material": "Zn(0001) on CaSnO₃(001) (orthorhombic perovskite structure)", "family": "metal films on ceramics with which they would react", "design": {"metal": "Zn(0001)", "substrate": "CaSnO3(001)"}, "interface": "Zn(0001) on CaSnO₃(001) (orthorhombic perovskite structure)", "metal_structure": "hcp", "model": "A clean film on a clean face, at 0 K. It is strained to a common cell with at least six of its atoms to a layer, and never to a smaller one or a multiple of that, even where the two lattices match, so it usually meets the face at many different sites. The work of adhesion is the work to part them, or twice the metal's surface energy if that is less. The contact angle follows from it by the Young–Dupré equation.", "method": "r²SCAN+rVV10 with PAW at 450 eV, in the DFT code. The learned potential PET-MAD searched for the face's reconstruction and the film's placing, and DFT relaxed the lowest that it found, with the ceramic's lower half held and the film's outer layers rigid. There is no dipole correction. Each material's crystal and surface energy, and an insulator's band edges, were calculated once beforehand, and aren't among this design's timed runs.", "check_against_measurements": {"summary": "This method failed its check. On 45 pairs that would react, changes in the work of adhesion were 1.3 J/m² from those of liquid drops, mostly read at second hand, where 0.45 was allowed and predicting none gives 0.94. Under half of the large changes had the right sign. The drops' works were divided by 0.78, for temperature. A real drop lies on the products of its reaction, while this film lies on the unreacted crystal. The angle was not scored, and the height and any barrier are unchecked.", "properties": {}}, "warnings": ["A barrier below about 1 eV may be no barrier at all, since r²SCAN's Fermi level stops near its own conduction edge, which lies up to 0.8 eV below HSE06's."], "work_of_adhesion_J_per_m2": 0.96, "work_to_part_J_per_m2": 0.96, "work_to_part_before_sides_relax_J_per_m2": 1.8, "work_to_part_by_PET_MAD_J_per_m2": 0.86, "given_back_as_sides_relax_J_per_m2": {"film": 0.39, "ceramic": 0.45}, "contact_angle_degrees": 48, "metal_surface_energy_J_per_m2": 0.58, "ceramic_surface_energy_mean_of_both_faces_J_per_m2": 1.63, "first_layer_above_highest_ceramic_atom_angstrom": 2.3, "first_layer_to_nearest_ceramic_atom": {"Zn–O": {"least_angstrom": 1.96, "mean_angstrom": 2.89, "film_atoms": 15, "film_atoms_near_the_least": 6, "near_means_within_angstrom": 0.35}, "Zn–Ca": {"least_angstrom": 3.15, "mean_angstrom": 3.7, "film_atoms": 15, "film_atoms_near_the_least": 4, "near_means_within_angstrom": 0.35}, "Zn–Sn": {"least_angstrom": 2.74, "mean_angstrom": 3.78, "film_atoms": 15, "film_atoms_near_the_least": 1, "near_means_within_angstrom": 0.35}}, "in_the_top_angstrom_of_a_cell_of_the_bare_face": "3 O, 2 Ca and 2 Sn", "area_angstrom2": 89.2, "film_principal_strains": [0.0609, -0.0548], "angle_as_laid_between_film_shortest_in_plane_bond_and_face_shortest_repeat_degrees": 24.8, "k_mesh": [3, 2, 1], "electron_barrier_with_HSE06_edges_eV": 0.71, "ceramic_HSE06_gap_on_its_mesh_eV": 4.28, "barrier_range_over_the_middle_atoms_eV": 0.55, "barrier_definition": "The bulk's HSE06 conduction edge, lined up on the electrostatic potential at the slab's middle atoms, less the slab's r²SCAN+rVV10 Fermi level. The range is the span of those atoms' line-ups. That span is between single sites of a thin, relaxed slab, and isn't the mean's error. In 173 test designs the innermost atoms alone moved the mean by at most about 0.25 eV.", "bulk_HSE06_and_r2SCAN_edges_seconds_on_16_CPUs": 194, "crystals": ["CaSnO₃ is indexed in Pnma, with a = 5.670 Å, b = 7.870 Å, c = 5.498 Å, as DFT relaxed it. It started from the Crystallography Open Database's entry 9015404, which PET-MAD relaxed first."], "structure_relaxed_by_PET_MAD": {"cell_angstrom": [[0.0, 7.87, 0.0], [-11.341, 0.0, 0.0], [0.0, 0.0, 30.894]], "elements": ["O", "O", "O", "O", "O", "O", "Ca", "Ca", "Sn", "Sn", "Sn", "Sn", "Ca", "Ca", "O", "O", "O", "O", "O", "O", "O", "O", "O", "O", "O", "O", "Ca", "Ca", "Sn", "Sn", "Sn", "Sn", "Ca", "Ca", "O", "O", "O", "O", "O", "O", "O", "O", "O", "O", "O", "O", "Ca", "Ca", "Sn", "Sn", "Sn", "Sn", "Ca", "Ca", "O", "O", "O", "O", "O", "O", "O", "O", "O", "O", "O", "O", "Ca", "Ca", "Sn", "Sn", "Sn", "Sn", "Ca", "Ca", "O", "O", "O", "O", "O", "O", "Zn", "Zn", "Zn", "Zn", "Zn", "Zn", "Zn", "Zn", "Zn", "Zn", "Zn", "Zn", "Zn", "Zn", "Zn", "Zn", "Zn", "Zn", "Zn", "Zn", "Zn", "Zn", "Zn", "Zn", "Zn", "Zn", "Zn", "Zn", "Zn", "Zn", "Zn", "Zn", "Zn", "Zn", "Zn", "Zn", "Zn", "Zn", "Zn", "Zn", "Zn", "Zn", "Zn", "Zn", "Zn", "Zn", "Zn", "Zn", "Zn", "Zn", "Zn", "Zn", "Zn", "Zn", "Zn", "Zn", "Zn", "Zn", "Zn", "Zn"], "positions_angstrom": [[-0.964, 3.852, 5.5], [-6.634, 3.852, 5.5], [-0.964, 0.076, 5.5], [-6.635, 0.076, 5.5], [-3.133, 5.898, 5.722], [-8.803, 5.898, 5.722], [-5.551, 1.964, 6.239], [-11.221, 1.964, 6.239], [-2.663, 7.784, 6.45], [-8.333, 7.784, 6.45], [-2.663, 4.014, 6.45], [-8.333, 4.014, 6.45], [-11.196, 5.899, 5.983], [-5.526, 5.899, 5.983], [-3.16, 1.964, 6.548], [-8.83, 1.964, 6.548], [-4.485, 4.284, 7.424], [-10.155, 4.284, 7.424], [-4.485, 7.514, 7.425], [-10.155, 7.514, 7.425], [-1.792, 4.288, 8.237], [-7.462, 4.288, 8.237], [-1.792, 7.512, 8.238], [-7.462, 7.512, 8.238], [-0.253, 1.965, 8.521], [-5.923, 1.965, 8.521], [-3.151, 5.899, 9.153], [-8.822, 5.899, 9.153], [-5.653, 0.006, 9.113], [-11.323, 0.006, 9.113], [-5.653, 3.926, 9.112], [-11.323, 3.926, 9.112], [-2.563, 1.966, 9.19], [-8.233, 1.966, 9.19], [-5.436, 5.901, 9.661], [-11.106, 5.901, 9.661], [-3.973, 3.507, 10.229], [-9.644, 3.507, 10.229], [-3.973, 0.428, 10.229], [-9.644, 0.428, 10.229], [-1.124, 3.494, 10.837], [-6.755, 3.549, 10.875], [-1.113, 0.425, 10.831], [-6.77, 0.435, 10.861], [-2.599, 5.886, 11.408], [-8.253, 5.898, 11.382], [-5.403, 1.995, 11.854], [-11.033, 1.959, 11.807], [-2.814, 0.013, 11.879], [-8.468, -0.012, 11.919], [-2.833, 3.901, 11.909], [-8.477, 3.938, 11.943], [-0.273, 5.891, 11.857], [-5.932, 5.78, 11.921], [-3.101, 1.946, 12.517], [-8.74, 1.961, 12.522], [-4.522, 4.332, 13.113], [-10.242, 4.346, 12.916], [-4.496, 7.294, 12.95], [-10.256, 7.484, 12.884], [-1.619, 4.278, 13.559], [-7.356, 4.275, 13.681], [-1.642, 7.545, 13.58], [-7.368, 7.48, 13.672], [-0.297, 1.976, 14.413], [-5.858, 1.885, 14.206], [-2.938, 5.898, 14.526], [-8.332, 5.868, 15.081], [-5.525, 7.822, 14.58], [-11.227, 7.819, 14.591], [-5.554, 3.89, 14.907], [-11.232, 4.0, 14.6], [-2.64, 2.015, 14.757], [-8.242, 1.981, 14.73], [-5.92, 6.065, 15.546], [-0.284, 5.91, 15.391], [-3.545, 3.954, 15.675], [-9.566, 3.714, 15.685], [-3.778, 0.154, 15.572], [-9.522, 0.116, 15.648], [-14.614, 7.54, 17.407], [-16.947, 8.624, 18.295], [-7.849, 7.084, 18.661], [-9.948, 8.211, 17.568], [-12.402, 8.959, 18.002], [-14.713, 10.041, 18.441], [-17.175, 11.018, 17.49], [-7.929, 9.687, 18.459], [-9.976, 10.933, 17.499], [-12.308, 11.592, 18.404], [-14.55, 12.516, 17.462], [-17.034, 5.961, 17.578], [-7.704, 12.411, 18.557], [-10.127, 13.357, 18.5], [-12.331, 6.2, 17.36], [-13.61, 8.364, 20.575], [-15.847, 9.611, 20.795], [-17.969, 8.12, 20.769], [-9.163, 8.731, 20.648], [-11.439, 9.816, 20.595], [-13.666, 11.106, 20.714], [-15.905, 12.128, 19.688], [-18.121, 10.804, 20.656], [-9.334, 11.258, 20.189], [-11.404, 12.606, 20.774], [-13.677, 13.69, 20.603], [-15.796, 6.91, 19.812], [-17.879, 13.38, 20.8], [-9.12, 13.996, 20.798], [-11.384, 7.282, 19.83], [-15.035, 8.268, 23.024], [-17.303, 9.318, 23.024], [-8.23, 7.744, 23.024], [-10.498, 8.793, 23.024], [-12.766, 9.842, 23.024], [-15.035, 10.892, 23.024], [-17.303, 11.941, 23.024], [-8.23, 10.367, 23.024], [-10.498, 11.416, 23.024], [-12.766, 12.466, 23.024], [-15.035, 13.515, 23.024], [-17.303, 6.694, 23.024], [-8.23, 12.99, 23.024], [-10.498, 14.04, 23.024], [-12.766, 7.219, 23.024], [-13.523, 8.443, 25.394], [-15.791, 9.493, 25.394], [-18.059, 7.919, 25.394], [-8.986, 8.968, 25.394], [-11.254, 10.017, 25.394], [-13.523, 11.067, 25.394], [-15.791, 12.116, 25.394], [-18.059, 10.542, 25.394], [-8.986, 11.591, 25.394], [-11.254, 12.641, 25.394], [-13.523, 13.69, 25.394], [-15.791, 6.869, 25.394], [-18.059, 13.165, 25.394], [-8.986, 14.214, 25.394], [-11.254, 7.394, 25.394]]}, "structure_relaxed_by_DFT": {"cell_angstrom": [[0.0, 7.87, 0.0], [-11.341, 0.0, 0.0], [0.0, 0.0, 30.894]], "elements": ["O", "O", "O", "O", "O", "O", "Ca", "Ca", "Sn", "Sn", "Sn", "Sn", "Ca", "Ca", "O", "O", "O", "O", "O", "O", "O", "O", "O", "O", "O", "O", "Ca", "Ca", "Sn", "Sn", "Sn", "Sn", "Ca", "Ca", "O", "O", "O", "O", "O", "O", "O", "O", "O", "O", "O", "O", "Ca", "Ca", "Sn", "Sn", "Sn", "Sn", "Ca", "Ca", "O", "O", "O", "O", "O", "O", "O", "O", "O", "O", "O", "O", "Ca", "Ca", "Sn", "Sn", "Sn", "Sn", "Ca", "Ca", "O", "O", "O", "O", "O", "O", "Zn", "Zn", "Zn", "Zn", "Zn", "Zn", "Zn", "Zn", "Zn", "Zn", "Zn", "Zn", "Zn", "Zn", "Zn", "Zn", "Zn", "Zn", "Zn", "Zn", "Zn", "Zn", "Zn", "Zn", "Zn", "Zn", "Zn", "Zn", "Zn", "Zn", "Zn", "Zn", "Zn", "Zn", "Zn", "Zn", "Zn", "Zn", "Zn", "Zn", "Zn", "Zn", "Zn", "Zn", "Zn", "Zn", "Zn", "Zn", "Zn", "Zn", "Zn", "Zn", "Zn", "Zn", "Zn", "Zn", "Zn", "Zn", "Zn", "Zn"], "positions_angstrom": [[-0.964, 3.852, 5.5], [-6.634, 3.852, 5.5], [-0.964, 0.076, 5.5], [-6.635, 0.076, 5.5], [-3.133, 5.898, 5.722], [-8.803, 5.898, 5.722], [-5.551, 1.964, 6.239], [-11.221, 1.964, 6.239], [-2.663, 7.784, 6.45], [-8.333, 7.784, 6.45], [-2.663, 4.014, 6.45], [-8.333, 4.014, 6.45], [-11.196, 5.899, 5.983], [-5.526, 5.899, 5.983], [-3.16, 1.964, 6.548], [-8.83, 1.964, 6.548], [-4.485, 4.284, 7.424], [-10.155, 4.284, 7.424], [-4.485, 7.514, 7.425], [-10.155, 7.514, 7.425], [-1.792, 4.288, 8.237], [-7.462, 4.288, 8.237], [-1.792, 7.512, 8.238], [-7.462, 7.512, 8.238], [-0.253, 1.965, 8.521], [-5.923, 1.965, 8.521], [-3.151, 5.899, 9.153], [-8.822, 5.899, 9.153], [-5.653, 0.006, 9.113], [-11.323, 0.006, 9.113], [-5.653, 3.926, 9.112], [-11.323, 3.926, 9.112], [-2.563, 1.966, 9.19], [-8.233, 1.966, 9.19], [-5.436, 5.901, 9.661], [-11.106, 5.901, 9.661], [-3.973, 3.507, 10.229], [-9.644, 3.507, 10.229], [-3.973, 0.428, 10.229], [-9.644, 0.428, 10.229], [-1.136, 3.459, 10.796], [-6.768, 3.538, 10.838], [-1.121, 0.436, 10.799], [-6.788, 0.461, 10.825], [-2.588, 5.882, 11.36], [-8.249, 5.9, 11.345], [-5.397, 2.005, 11.853], [-11.041, 1.95, 11.845], [-2.806, 0.003, 11.874], [-8.467, -0.016, 11.923], [-2.819, 3.902, 11.902], [-8.479, 3.939, 11.936], [-0.282, 5.913, 11.897], [-5.954, 5.768, 11.951], [-3.088, 1.94, 12.5], [-8.726, 1.96, 12.508], [-4.524, 4.302, 13.053], [-10.234, 4.351, 12.882], [-4.485, 7.281, 12.909], [-10.247, 7.501, 12.88], [-1.582, 4.318, 13.488], [-7.326, 4.289, 13.618], [-1.599, 7.508, 13.515], [-7.324, 7.426, 13.61], [-0.267, 1.987, 14.297], [-5.856, 1.858, 14.162], [-2.9, 5.901, 14.512], [-8.297, 5.853, 15.063], [-5.5, 7.808, 14.557], [-11.211, 7.832, 14.62], [-5.512, 3.866, 14.875], [-11.213, 3.992, 14.585], [-2.594, 1.984, 14.748], [-8.212, 1.981, 14.727], [-5.877, 6.038, 15.489], [-0.265, 5.889, 15.352], [-3.496, 3.931, 15.57], [-9.514, 3.712, 15.616], [-3.728, 0.121, 15.494], [-9.443, 0.113, 15.59], [-14.662, 7.513, 17.369], [-16.944, 8.592, 18.21], [-7.829, 7.094, 18.555], [-9.908, 8.244, 17.512], [-12.393, 8.876, 17.85], [-14.694, 10.029, 18.366], [-17.167, 11.057, 17.511], [-7.913, 9.728, 18.419], [-9.927, 10.98, 17.47], [-12.32, 11.517, 18.227], [-14.557, 12.505, 17.378], [-16.991, 5.955, 17.553], [-7.745, 12.396, 18.503], [-10.134, 13.394, 18.441], [-12.36, 6.183, 17.306], [-13.604, 8.406, 20.492], [-15.848, 9.608, 20.711], [-18.019, 8.125, 20.719], [-9.19, 8.695, 20.517], [-11.428, 9.855, 20.431], [-13.651, 11.115, 20.65], [-15.834, 12.178, 19.647], [-18.069, 10.814, 20.606], [-9.245, 11.294, 20.353], [-11.413, 12.571, 20.653], [-13.67, 13.712, 20.607], [-15.802, 6.968, 19.93], [-17.876, 13.382, 20.714], [-9.088, 13.992, 20.73], [-11.393, 7.26, 19.863], [-15.025, 8.287, 22.974], [-17.293, 9.337, 22.974], [-8.22, 7.763, 22.974], [-10.488, 8.812, 22.974], [-12.757, 9.861, 22.974], [-15.025, 10.911, 22.974], [-17.293, 11.96, 22.974], [-8.22, 10.386, 22.974], [-10.488, 11.435, 22.974], [-12.757, 12.485, 22.974], [-15.025, 13.534, 22.974], [-17.293, 6.713, 22.974], [-8.22, 13.009, 22.974], [-10.488, 14.059, 22.974], [-12.757, 7.238, 22.974], [-13.513, 8.462, 25.344], [-15.781, 9.512, 25.344], [-18.049, 7.938, 25.344], [-8.976, 8.987, 25.344], [-11.245, 10.036, 25.344], [-13.513, 11.086, 25.344], [-15.781, 12.135, 25.344], [-18.049, 10.561, 25.344], [-8.976, 11.61, 25.344], [-11.245, 12.66, 25.344], [-13.513, 13.709, 25.344], [-15.781, 6.888, 25.344], [-18.049, 13.184, 25.344], [-8.976, 14.233, 25.344], [-11.245, 7.413, 25.344]]}, "notes_on_the_results": {"warnings": ["By PET-MAD's energies of known phases, these two would react, by 0.08 eV an atom. This is their contact before any new phase has grown."]}, "run_times": ["search of a film's placings with PET-MAD (140 atoms): 230 s on 16 vCPUs (AMD EPYC).", "r²SCAN+rVV10 relaxation of a slab, 5 runs (60 to 140 atoms): 25 to 898 s each on 16 vCPUs (AMD EPYC, Intel Xeon).", "r²SCAN+rVV10 levels of a slab (140 atoms): 117 s on 16 vCPUs (Intel Xeon)."]}